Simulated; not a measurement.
{"formula": "NaAgCrBr6", "space_group": "P312", "property": "relaxed structure and formation energy", "method": {"name": "r²SCAN+U+rVV10 (U = 1 eV on Cr)", "program": "dft", "known_error": "On oxides and halides with a U in our tests, it missed measured formation enthalpies by 0.03 eV per atom and volumes by 2% on average. Its competing phases and elements may have used any of our builds. Put on one zero, their energies agreed within 0.13 meV per atom in nine of ten, but about one magnetic run in fifty ended in another state."}, "notes": ["A learned potential took the relaxation's first steps, and DFT finished it. No distortion of lower symmetry was looked for, except any that an order of spins or orbitals brings, so the crystal may be unstable against one.", "The hull is built from a list of measured and predicted phases of these elements, in the same method. Most of those were relaxed by a learned potential and then loosely by DFT, which in a few left the potential's cell as it was.", "The energies of the metals with a U, and of O₂, F₂ and Cl₂, each have a shift that is fitted to measured formation enthalpies.", "The states at the Fermi level are averaged over about 0.1 eV.", "The formation energy is relative to bcc Na, fcc Ag, Cr's fitted energy and solid Br₂.", "Our list of phases has no other structure of this formula, so none was compared.", "r²SCAN+U+rVV10 can choose the wrong magnetic order, or give one to a crystal that really has none."], "caution": "Some of these results are doubtful; see the notes after them.", "structure": {"cell": {"a": 6.741, "c": 6.23}, "sites": [["Na", "1a", 0, 0, 0], ["Ag", "1d", "1/3", "2/3", 0.5], ["Cr", "1f", "2/3", "1/3", 0.5], ["Br", "6l", 0.3708, 0.0241, 0.7362]], "relaxed_in": "r²SCAN+U+rVV10 (U = 1 eV on Cr)", "before_relaxation": {"source": "a calculated one from the Alexandria database", "space_group": "P312", "cell": {"a": 6.904, "c": 6.404}, "sites": [["Na", "1a", 0, 0, 0], ["Ag", "1d", "1/3", "2/3", 0.5], ["Cr", "1f", "2/3", "1/3", 0.5], ["Br", "6l", 0.3785, 0.0302, 0.7286]]}}, "values": {"formation_energy_eV_per_atom": -0.883, "energy_above_hull_meV_per_atom": 63, "band_gap_eV": 0.0, "states_at_fermi_level_per_eV_per_atom": 0.56, "unenhanced_sommerfeld_coefficient_mJ_per_K2_per_mol_of_atoms": 1.31, "density_g_per_cm3": 4.49, "volume_Å3_per_atom": 27.24, "magnetic_order": "ferrimagnetic", "kind_of_order_is_decided_in_this_method": true, "net_moment_μB_per_formula_unit": 2.0, "dimensions_of_bonding": 3, "is_polar": false, "nearest_neighbours_Å": {"Cr–Br": 2.52, "Ag–Br": 2.72, "Na–Br": 2.93}, "neighbours": {"Na": "6 Br at 2.93 Å [NaBr₆ octahedron, angles 85 to 93°]", "Ag": "6 Br at 2.72 Å [AgBr₆ octahedron, angles 80 to 94°]", "Cr": "6 Br at 2.52 Å [CrBr₆ octahedron]", "Br": "1 Cr at 2.52 Å, 1 Ag at 2.72 Å and 1 Na at 2.93 Å"}, "shortest_distances_of_other_pairs_Å": {"Ag–Cr": 3.89}, "lowest_mixture_of_other_formulas": [{"formula": "CrBr3", "space_group": "R-3", "share_of_atoms": 0.444, "formation_energy_eV_per_atom": -0.996, "structure_is_from": "the Materials Project"}, {"formula": "Ag3Br4", "space_group": "C2/m", "share_of_atoms": 0.259, "formation_energy_eV_per_atom": -0.397, "structure_is_by_analogy": true}, {"formula": "NaBr", "space_group": "Fm-3m", "share_of_atoms": 0.222, "formation_energy_eV_per_atom": -1.8, "structure_is_from": "the Materials Project"}, {"formula": "Br2", "share_of_atoms": 0.074}], "energy_above_that_mixture_meV_per_atom": 63}, "notes_on_the_results": {"notes": ["Through its 6 Br, Na shares corners with 6 Ag and 6 Cr. Through its 6 Br, Ag shares edges with 3 Cr, and corners with 6 Na. Through its 6 Br, Cr shares edges with 3 Ag, and corners with 6 Na.", "Occupations of the d shells' natural orbitals, out of 1 for each spin, with U = 1 eV on Cr: Cr, majority 0.98 × 3, 0.43 × 2 and minority 0.25 × 2, 0.07 × 3.", "The electrons with a U may settle in several states, and this is the lowest that a search found in this cell.", "The crystal comes out as a metal with its U, which suits insulators: a U favours moments, and an order of charges or orbitals that would open a gap can be missed."]}, "run_times": {"relaxation_and_ground_state": ["The learned potential PET-OMat, first guess at the structure, which DFT may not use (9 atoms): 10 s on 4 vCPUs (AMD EPYC).", "r²SCAN+U+rVV10 single point, 17 runs (9 atoms): from 11 s (3×3×3 k-mesh, spin-polarised, light settings) to 62 s (4×4×4 k-mesh, spin-polarised) on 4 vCPUs (Intel Xeon), summing to 8.4 min.", "r²SCAN+U+rVV10 single point, 15 runs (spin-polarised): from 9 s (9 atoms, 96 k-points, light settings) to 72 s (18 atoms, 256 k-points) on 16 vCPUs (Intel Xeon), summing to 6.5 min.", "r²SCAN+U+rVV10 search for the lowest filling of the orbitals, 2 runs (9 atoms, 12 k-points, spin-polarised, light settings): 38 to 70 s each on 4 vCPUs (Intel Xeon).", "r²SCAN+U+rVV10 relaxation (9 atoms, 150 k-points, spin-polarised, 6 steps): 28 s on 16 vCPUs (Intel Xeon).", "r²SCAN+U+rVV10 single point with band energies, 3 runs (9 atoms, 8×8×8 k-mesh, spin-polarised): from 23 s (bands at 21 k-points) to 40 s (bands at 135 k-points) on 16 vCPUs (Intel Xeon), summing to 90 s.", "Together these used 2.9 vCPU-hours."]}}